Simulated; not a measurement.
{"formula": "PdPtZn", "space_group": "I4mm", "property": "plasma frequency and Fermi velocity", "method": {"name": "r²SCAN", "program": "The DFT code and BoltzTraP2 26.3.1", "known_error": "In our tests on 28 metals, its plasma frequencies missed the measured ones by 13% in the median and were mostly too high, most of all in the magnets Fe and FeSn, at 1.7 and 2.6 times the measured."}, "notes": ["BoltzTraP2 interpolated the bands from 387 irreducible k-points. The sums over the Fermi surface are at 300 K, without spin–orbit coupling. The plasma frequency is Drude's, unscreened. All electrons are taken to have one mean free path λ, which isn't calculated. Correlations that make electrons heavier are left out."], "values": {"plasma_frequency_eV": 7.08, "rms_fermi_velocity_1e5_m_per_s": 8.93, "resistivity_times_mean_free_path_1e-16_ohm_m2": 8.9, "lowest_plasma_frequency_eV": 6.58, "highest_plasma_frequency_eV": 7.31, "resistivity_times_mean_free_path_along_best_axis_1e-16_ohm_m2": 8.09, "resistivity_times_mean_free_path_along_worst_axis_1e-16_ohm_m2": 11.1}, "structure": {"cell": {"a": 2.84, "c": 10.676}, "sites": [["Pd", "2a", 0, 0, 0], ["Pt", "2a", 0, 0, 0.3131], ["Zn", "2a", 0, 0, 0.6562]], "relaxed_in": "r²SCAN", "starting_structure": "a calculated one from the Alexandria database"}, "ground_state": {"method": "r²SCAN", "program": "dft", "energy_above_hull_meV_per_atom": 7, "magnetic_order": "none"}, "notes_on_the_results": {"notes": ["The plasma frequency is 7.31 eV in the ab plane and 6.58 along c, with a root mean square of 7.08. On their own k-mesh, these sums have 0.35 states per eV and atom at the Fermi level.", "The resistivity times λ is 8.09 × 10⁻¹⁶ Ω m² in the ab plane and 11.1 along c, with a harmonic mean of 8.90."]}, "run_times": {"this_property": ["r²SCAN single point with band energies, 3 runs (3 atoms, 1,125 k-points): from 11 s (bands at 161 k-points) to 22 s (bands at 320 k-points) on 4 vCPUs (Intel Xeon), summing to 49 s.", "BoltzTraP2, band interpolation and Boltzmann transport, 2 runs (3 atoms, 5 bands): 10 s (387 irreducible k-points) and 11 s (161 irreducible k-points) on 4 vCPUs (AMD EPYC).", "Together these used 4.7 vCPU-minutes."]}}